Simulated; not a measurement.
{"formula": "BaCu3InS4", "space_group": "Ama2", "property": "piezoelectric response", "method": {"name": "r²SCAN, from the Berry phases and stresses of strained cells, the Born charges and the vibrations at Γ, at 0 K", "program": "dft", "known_error": "In our tests of r²SCAN on three crystals like wurtzite, d₃₃ was 2 to 20% from the measured one, and a soft crystal's coefficients, or those whose electrons' and atoms' parts largely cancel, can be much further off."}, "notes": ["The coefficients are the independent ones of one domain, in Voigt's notation, with x along a and y in the plane of a and b. e is for a held strain, and d for a free crystal. Both change sign in the inverted crystal.", "The remaining notes are on the crystal's structure and ground state.", "r²SCAN puts Cu's and Ag's filled d levels too high, so such a compound's gap is typically 0.6 to 1.1 eV too narrow, and can close."], "caution": "Some of these results are doubtful; see the notes after them.", "values": {"largest_longitudinal_e_C_per_m2": null, "largest_longitudinal_d_pC_per_N": null, "largest_shear_d_pC_per_N": null, "size_of_hydrostatic_d_pC_per_N": null, "largest_longitudinal_g_mV_m_per_N": null, "largest_thickness_coupling_k2_percent": null, "largest_shear_thickness_coupling_k2_percent": null, "largest_clamped_film_e31f_C_per_m2": null, "largest_harvesting_figure_GPa": null, "e_C_per_m2": null, "d_pC_per_N": null}, "structure": {"cell": {"a": 10.557, "b": 10.763, "c": 6.684}, "sites": [["Ba", "4a", 0, 0, 0], ["Cu", "4b", 0.25, 0.1126, 0.2976], ["Cu", "8c", 0.1234, 0.2136, 0.5879], ["In", "4b", 0.25, 0.3653, 0.0888], ["S", "4b", 0.25, 0.0754, 0.7508], ["S", "4b", 0.25, 0.4056, 0.7296], ["S", "8c", 0.0738, 0.248, 0.2547]], "relaxed_in": "r²SCAN", "starting_structure": "a calculated one from the Open Quantum Materials Database"}, "ground_state": {"method": "r²SCAN", "program": "dft", "energy_above_hull_meV_per_atom": 12, "magnetic_order": "none"}, "notes_on_the_results": {"notes": ["No reliable coefficients were found. With the atoms free, the lowest eigenvalue of the elastic constants, which counts a shear's constant twice, is −11.2 GPa. That rests on the vibration at 21 cm⁻¹, a small error in which would change it greatly, so the calculation can't tell whether the crystal is mechanically stable. The lowest eigenvalue belongs to the strain ε₆, with x along a and y in the plane of a and b. What the strained cells gave in r²SCAN follows. Those numbers are for a cell that is held in this shape, and don't count as results. Elastic constants, with the atoms free and no field: C₁₁ = 100, C₁₂ = 45.9, C₁₃ = 45.4, C₂₂ = 102, C₂₃ = 29.5, C₃₃ = 92.0, C₄₄ = 25.3, C₅₅ = 22.9 and C₆₆ = −5.6 GPa. Piezoelectric stress coefficients, with x along a and y in the plane of a and b: e₁₅ = −0.42, e₂₄ = −0.07, e₃₁ = −0.12, e₃₂ = 0.11 and e₃₃ = −0.22 C/m².", "The lowest vibration at Γ, at 14 cm⁻¹, is too near zero to tell whether the crystal would distort."]}, "run_times": {"this_property": ["r²SCAN DFPT Γ-point phonons, permittivity and Born charges with their ground state (18 atoms, 75 k-points, further k-points of its own for the field's response): 4.4 min on 16 vCPUs (AMD EPYC).", "r²SCAN DFPT Γ-point phonons with their ground state (18 atoms, 256 k-points): 5.2 min on 16 vCPUs (AMD EPYC).", "r²SCAN single point with Berry-phase polarisation, 7 runs (18 atoms, 144 k-points): 17 to 35 s each on 16 vCPUs (AMD EPYC), summing to 2.7 min.", "Together these used 3.3 vCPU-hours."]}}